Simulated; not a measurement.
{"material": "amorphous Ca₇₀Zr₂₀Mg₁₀", "nominal_atomic_percent": {"Ca": 70.0, "Mg": 10.0, "Zr": 20.0}, "how_its_cells_were_made": "The learned potential PET-MAD-S 1.6 cooled 6 melts of about 100 atoms (starting temperature 1700 to 2000 K) at 18 to 22 K/ps, with its pressure corrected to DFT's, to 45% of their starting temperature, and then to 300 K in a few ps. VASP, in r²SCAN at one k-point, without spin, then relaxed each glass's atoms and volume at 0 K. So fast a quench leaves more disorder than a real glass has, and the composition may really crystallise or unmix.", "caution": "Some of these results are doubtful; see the notes after them.", "cell": "Number 5 of 6. One cell's values scatter about the glass's.", "atoms_in_the_cell": {"Ca": 70, "Mg": 10, "Zr": 20}, "structure": {"method": "A learned potential's quench, relaxed in r²SCAN by VASP.", "cubic_cell_side_angstrom": 15.422, "positions_angstrom": {"Ca": [[13.53, 8.53, 6.02], [12.58, 15.07, 11.44], [4.61, 11.12, 13.88], [9.17, 4.67, 10.09], [14.5, 1.74, 14.35], [9.77, 1.37, 8.6], [4.45, 13.6, 1.06], [1.54, 9.79, 6.59], [9.3, 7.74, 7.34], [11.35, 6.61, 3.79], [5.94, 3.43, 12.21], [10.49, 9.53, 10.29], [2.39, 12.67, 4.08], [4.56, 8.53, 8.34], [4.84, 1.37, 2.89], [12.88, 14.58, 7.59], [8.21, 9.75, 13.57], [4.87, 14.49, 12.28], [12.83, 6.48, 9.52], [5.47, 9.72, 5.08], [12.32, 8.19, 0.69], [0.66, 15.28, 11.16], [3.58, 0.4, 6.04], [3.65, 1.53, 9.73], [11.4, 11.3, 6.52], [8.97, 0.37, 2.52], [6.31, 10.3, 1.64], [4.26, 12.3, 7.52], [6.46, 11.36, 10.71], [6.52, 1.07, 15.11], [2.0, 3.71, 4.16], [10.86, 0.42, 14.77], [11.39, 11.89, 13.31], [7.2, 7.55, 10.61], [6.09, 6.87, 14.05], [2.45, 6.1, 13.68], [1.03, 8.07, 10.63], [4.8, 4.3, 0.74], [10.41, 6.82, 13.05], [9.89, 13.12, 9.8], [13.62, 8.97, 12.62], [1.24, 5.89, 7.71], [8.46, 0.68, 11.86], [1.56, 13.47, 14.23], [8.22, 4.01, 2.82], [8.11, 13.14, 15.03], [8.75, 3.87, 14.45], [11.69, 1.84, 4.69], [9.44, 14.32, 5.98], [0.79, 2.2, 7.62], [0.92, 13.61, 7.78], [6.33, 13.43, 4.35], [7.03, 1.95, 5.78], [13.98, 4.68, 5.48], [1.31, 0.39, 1.6], [11.83, 4.0, 1.09], [15.07, 0.13, 4.76], [6.58, 14.82, 8.62], [14.21, 5.61, 14.06], [2.83, 1.95, 13.8], [9.15, 9.51, 4.07], [2.4, 11.58, 10.73], [12.91, 2.88, 8.62], [0.45, 3.84, 11.06], [14.02, 10.97, 9.2], [4.03, 5.39, 10.0], [9.63, 4.43, 6.35], [11.81, 3.25, 12.17], [8.51, 7.22, 1.28], [7.83, 11.12, 7.36]], "Mg": [[14.48, 2.94, 2.62], [0.87, 7.08, 4.61], [14.7, 12.18, 12.27], [12.19, 13.75, 4.09], [9.97, 10.42, 0.87], [6.56, 2.93, 8.87], [4.12, 8.62, 11.9], [9.46, 12.54, 3.07], [1.06, 3.96, 0.62], [13.09, 0.28, 1.86]], "Zr": [[4.06, 3.76, 6.94], [2.34, 6.36, 2.01], [14.53, 11.89, 5.12], [15.12, 9.54, 3.0], [7.11, 6.82, 4.84], [14.66, 12.76, 2.3], [5.33, 4.47, 4.33], [6.33, 5.45, 7.12], [1.72, 10.97, 1.05], [5.15, 7.17, 2.64], [13.8, 13.91, 14.88], [3.95, 6.63, 5.4], [14.67, 6.19, 2.2], [11.85, 12.8, 1.06], [1.32, 10.0, 13.66], [2.84, 9.14, 3.08], [3.55, 8.56, 0.3], [0.57, 8.19, 0.39], [14.27, 10.91, 0.15], [12.42, 10.81, 3.1]]}}, "density": {"method": "The volume that VASP's r²SCAN gave after the learned potential's quench.", "known_error": "Against 31 measured amorphous metals it was 3% high on average, and its root-mean-square error in a change was 9%.", "g_per_cm3": 2.21}, "resistivity": {"method": "Calculated by the Kubo–Greenwood formula, in r²SCAN without spin, by our plane-wave PAW DFT code, at 500 eV on a shifted 3×3×3 mesh. The formula's delta function is broadened to a half-width of 0.1 eV at 1/e of its height. The conductivity is averaged over the axes. The structure is VASP's relaxed one, with no thermal motion, so the temperature enters only by the Fermi function. Spin–orbit coupling, localisation beyond the cell, and a real sample's impurities, voids and surfaces are left out.", "known_error": "It narrowly missed our bar on 93 measured amorphous metals with under 40% of Mn, Fe and Co. It was about 10% low on average, and the root-mean-square error of the logarithm was 26% (32% among films), against 53% for one constant. By a split made afterwards, the 71 that are based on transition metals give 21% against 28%, with 83% of clearly different pairs in the right order, where our bar is 85%. All ten that measure over 300 µΩ cm came out at 0.4 to 0.7 of that. Only one of the 93 held nitrogen, and none was a boride or phosphide of an early transition metal.", "cautions": ["Some of these results are doubtful; see the notes after them."], "at_300_k_microohm_cm": 127.0, "at_other_broadenings_microohm_cm": {"0.05 eV": 131.0, "0.2 eV": 129.0, "0.4 eV": 154.0}, "notes_on_the_results": {"cautions": ["In this cell, the program found no broadening at which the conductivity is level at 300 K.", "Among the checked alloys that were calculated at 100 to 200 µΩ cm, one constant did as well as this method (22%), so a small difference from another such alloy may not be real."]}}, "density_of_states": {"method": "Our sums over the same levels, in r²SCAN without spin, by our plane-wave PAW DFT code, each broadened by exp(−x²/s²) with s = 0.15 eV, and counting both spins.", "known_error": "It wasn't checked against measurements. A measured Sommerfeld coefficient is larger than the bare one, by the electrons' coupling to vibrations and spins.", "at_the_fermi_level_per_ev_and_atom": 1.1}, "notes_on_the_results": {"caution": ["Some or all of this alloy's cells have partly unmixed, into domains about as wide as a cell. So the values can depend on the cell's size, and needn't be a uniform glass's."]}, "run_times": ["r²SCAN ground state and Kubo–Greenwood sums in our DFT code (100 atoms): 624 s on 16 vCPUs (AMD EPYC)."]}